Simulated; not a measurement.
{"formula": "Cu2SiS3", "space_group": "Cc", "property": "orbital make-up of the electronic states", "method": {"name": "r²SCAN, with Löwdin's projections of the states", "program": "our DFT code", "known_error": "In our tests on 61 crystals, our DFT code and VASP agreed within 0.05 eV on a centre and 1 point on a share nine times in ten, but another choice of orbitals often changes a share by 10 to 60% of itself, and typically moves a centre by 0.1 eV, or by 0.3 for an early metal's d and 0.7 for a metal's p."}, "notes": ["Our DFT code projects the states on free atoms' orbitals, made orthogonal by Löwdin's method, and our own script averages over energy, so counts and shares are approximate.", "A shell's centre is the mean energy of the middle 80% of its filled states, over all its element's atoms, and its marks are the means around their 10% and 90% points. Its count includes its share of the bonds, so a formally empty shell has one too.", "Energies are from the valence-band top, and states are counted down to −12 eV, or −17 for Si 3p and S 3p. A shell may have gaps between its marks, so its centre is a mean and needn't be a level. Weight in a distant band can pull a mark far out, and the centre too.", "The shares of the highest filled and the lowest empty state are means over any states that are degenerate with them. Those within 0.3 eV can differ, since a flatter band nearby can outweigh that state.", "The remaining notes are on the crystal's structure and ground state.", "r²SCAN puts Cu's and Ag's filled d levels too high, so such a compound's gap is typically 0.6 to 1.1 eV too narrow, and can close."], "caution": "Some of these results are doubtful; see the notes after them.", "structure": {"cell": {"a": 6.308, "b": 11.102, "c": 6.288, "beta": 108.31}, "sites": [["Cu", "4a", 0, 0.0875, 0], ["Cu", "4a", 0.0003, 0.2551, 0.4978], ["Si", "4a", 0.0216, 0.4152, 0.0203], ["S", "4a", 0.3716, 0.4158, 0.117], ["S", "4a", 0.3824, 0.2387, 0.6178], ["S", "4a", 0.3868, 0.0757, 0.1448]], "relaxed_in": "r²SCAN", "starting_structure": "a calculated one from the Materials Project"}, "values": {"filled_shells": {"Cu 3d": {"electrons_per_atom": 9.8, "centre_eV": -1.99, "lower_mark_eV": -4.0, "upper_mark_eV": -0.8}, "Si 3p": {"electrons_per_atom": 2.2, "centre_eV": null, "lower_mark_eV": null, "upper_mark_eV": -2.6}, "S 3p": {"electrons_per_atom": 4.8, "centre_eV": -4.69, "lower_mark_eV": -7.4, "upper_mark_eV": -1.1}}, "shares_within_0.3_eV_of_the_valence_band_top_percent": {"Cu 3d": 52, "S 3p": 42, "Si 3p": 2, "the rest": 4}, "shares_within_0.3_eV_of_the_conduction_band_bottom_percent": {"S 3p": 25, "Si 3p": 21, "Cu 3d": 4, "the rest": 49}, "shares_of_the_highest_filled_state_percent": {"Cu 3d": 49, "S 3p": 45, "Si 3p": 3, "the rest": 4}, "shares_of_the_lowest_empty_state_percent": {"S 3p": 13, "Si 3p": 7, "Cu 3d": 2, "the rest": 77}}, "ground_state": {"method": "r²SCAN", "program": "our DFT code", "energy_above_hull_meV_per_atom": 6, "magnetic_order": "none"}, "notes_on_the_results": {"notes": ["Part of Si 3p lies far down, among the s bands, which pull its lower mark down to −14.8 eV, and can pull its centre too, which comes out at −7.97 eV, so neither is given as a value.", "The rest of the states lies in shells that aren't named, such as most elements' outer s, or in no orbital, as between the atoms. At the conduction-band bottom it is so large that the named shells are a poor description. Most metals' empty p shells aren't projected on, so their neighbours' counts and shares take in part of that weight."]}, "run_times": {"this_property": ["Our DFT code, r²SCAN single point with density of states (12 atoms, 5×5×5 k-mesh, 1,210-point k-mesh for the density of states): 75 s on 16 vCPUs (Intel Xeon)."]}}